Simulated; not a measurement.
{"formula": "LuIn3", "space_group": "Pm-3m", "property": "plasma frequency and Fermi velocity", "method": {"name": "r²SCAN", "program": "The DFT code and BoltzTraP2 26.3.1", "known_error": "In our tests on 28 metals, its plasma frequencies missed the measured ones by 13% in the median and were mostly too high, most of all in the magnets Fe and FeSn, at 1.7 and 2.6 times the measured."}, "notes": ["BoltzTraP2 interpolated the bands from 1240 irreducible k-points. The sums over the Fermi surface are at 300 K, without spin–orbit coupling. The plasma frequency is Drude's, unscreened. All electrons are taken to have one mean free path λ, which isn't calculated. Correlations that make electrons heavier are left out."], "structure": {"cell": {"a": 4.56}, "sites": [["Lu", "1a", 0, 0, 0], ["In", "3c", 0, 0.5, 0.5]], "relaxed_in": "r²SCAN", "starting_structure": "a measured one from the Crystallography Open Database"}, "values": {"plasma_frequency_eV": 6.74, "rms_fermi_velocity_1e5_m_per_s": 9.4, "resistivity_times_mean_free_path_1e-16_ohm_m2": 11.0}, "ground_state": {"method": "r²SCAN", "program": "dft", "energy_above_hull_meV_per_atom": 0, "magnetic_order": "none"}, "notes_on_the_results": {"notes": ["On their own k-mesh, these sums have 0.47 states per eV and atom at the Fermi level."]}, "run_times": {"this_property": ["r²SCAN single point with band energies, 8 runs (4 atoms, 500 k-points): from 6 s (bands at 40 k-points) to 19 s (bands at 320 k-points) on 4 vCPUs (AMD EPYC), summing to 95 s.", "r²SCAN single point with band energies (4 atoms, 500 k-points, bands at 1,240 k-points): 11 s on 16 vCPUs (AMD EPYC).", "BoltzTraP2, band interpolation and Boltzmann transport, 5 runs (4 atoms, 3 bands): from 7 s (40 irreducible k-points) to 22 s (1,240 irreducible k-points) on 4 vCPUs (AMD EPYC), summing to 57 s.", "Together these used 13 vCPU-minutes."]}}